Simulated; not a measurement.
{"formula": "Ba(IO3)2·H2O", "space_group": "C2/c", "property": "the elastic constants, and the bulk, shear and Young's moduli", "method": {"name": "small strains, starting from the crystal as relaxed in SCAN", "program": "VASP 6.6.1", "run_in": "SCAN", "as_run": ["VASP strained the relaxed crystal, in SCAN."], "in_general": "The cell is strained slightly along each independent direction, its atoms are relaxed, and the elastic constants are read from the stresses, in the ground state's own method and magnetic order. The moduli are Hill's means for a dense polycrystal at 0 K. They say how a perfect crystal gives at first, and nothing of when it yields or breaks. Our DFT code, VASP or ABINIT gives the forces and stresses, and our own scripts fit the constants to them. Outside our DFT code they also relax the atoms, and they correct VASP's stress for its cutoff."}, "notes": ["VASP strained the relaxed crystal, in SCAN."], "caution": "Some of these results are doubtful; see the notes after them.", "values": {"bulk_modulus_in_GPa": null, "shear_modulus_in_GPa": null, "Young's_modulus_in_GPa": null}, "structure": {"cell": {"a": 13.138, "b": 7.976, "c": 9.016, "beta": 131.36}, "sites": [["Ba", "4e", 0, 0.1388, 0.25], ["H", "8f", 0.0334, 0.2672, 0.8631], ["I", "8f", 0.1861, 0.4629, 0.6952], ["O", "4e", 0, 0.8023, 0.25], ["O", "8f", 0.0861, 0.3444, 0.0904], ["O", "8f", 0.1461, 0.0501, 0.6335], ["O", "8f", 0.1867, 0.4076, 0.501]], "relaxed_in": "SCAN", "starting_structure": "a measured one from the Crystallography Open Database"}, "notes_on_the_results": {"notes": ["Stiffness: a strain of about 1% moves atoms by up to 0.24 Å, too far for the stresses to be taken as linear in it, so there are no reliable elastic constants. The crystal is very soft along that motion, or unstable. Atoms of the site O1 move furthest, one of them roughly along [101], under the strain ε₂ = +1%, ε₄ = −1.5% (x along a and y in the plane of a and b).", "A linear fit to the stresses all the same gives, in GPa, C₁₁ = 67.1, C₁₂ = 23.1, C₁₃ = 18.7, C₂₂ = 46.8, C₂₃ = 32.5, C₃₃ = 104, C₄₄ = 16.9, C₅₅ = 15.3, C₆₆ = 7.4, C₁₅ = 3.2, C₂₅ = −4.9, C₃₅ = 1.4, C₄₆ = −1.3 (atoms relaxed under strains of about 1%, x along a and y in the plane of a and b). Hill's mean of those gives a bulk modulus of 38.8 GPa and a shear modulus of 15.3 GPa. These numbers may be far off, and don't count as results."]}, "run_times": {"this_calculation": ["The learned potential PET-OMat, finite-difference Hessian to precondition DFT's relaxation, 8 runs (24 atoms): 11 to 14 s each on 4 vCPUs, summing to 94 s.", "VASP, SCAN relaxation in a fixed cell for the elastic constants, 8 runs (24 atoms, 60 k-points): from 18 min (10 steps) to 72 min (20 steps) on 16 vCPUs, summing to 5.8 h.", "Together these used 93 vCPU-hours."]}}